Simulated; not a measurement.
{"formula": "CuMn2Te4", "space_group": "Fd-3m", "property": "plasma frequency and Fermi velocity", "method": {"name": "r²SCAN+rVV10", "program": "The DFT code and BoltzTraP2 26.3.1", "known_error": "In our tests on 28 metals, its plasma frequencies missed the measured ones by 13% in the median and were mostly too high, most of all in the magnets Fe and FeSn, at 1.7 and 2.6 times the measured."}, "notes": ["BoltzTraP2 interpolated the bands from 165 irreducible k-points. The sums over the Fermi surface are at 300 K, without spin–orbit coupling. The plasma frequency is Drude's, unscreened. All electrons are taken to have one mean free path λ, which isn't calculated. Correlations that make electrons heavier are left out.", "These are the figures of the magnetic order that is given, and can change much with that order.", "The remaining notes are on the crystal's structure and ground state.", "r²SCAN+rVV10 can give a metal moments that are too large, or that the real one lacks, and can choose the wrong order."], "values": {"plasma_frequency_eV": 3.19, "rms_fermi_velocity_1e5_m_per_s": 4.98, "resistivity_times_mean_free_path_1e-16_ohm_m2": 25.5, "spin_polarisation_of_current_percent": 79}, "structure": {"origin_choice": 2, "cell": {"a": 11.236}, "sites": [["Cu", "8a", 0.125, 0.125, 0.125], ["Mn", "16d", 0.5, 0.5, 0.5], ["Te", "32e", 0.2552, 0.2552, 0.2552]], "relaxed_in": "r²SCAN+rVV10", "starting_structure": "a calculated one, made by putting other elements into a structure from the Materials Project or the Crystallography Open Database and relaxing it with the learned potential PET-OMat"}, "ground_state": {"method": "r²SCAN+rVV10", "program": "dft", "energy_above_hull_meV_per_atom": 0, "magnetic_order": "ferromagnetic"}, "notes_on_the_results": {"notes": ["The mean plasma frequency is 3.01 eV for the majority spin and 1.04 eV for the minority spin, which add in squares. In these sums the two spins have 0.35 and 0.05 states per eV and atom, with root-mean-square velocities of 5.02 and 4.68 × 10⁵ m/s. With one relaxation time, the current's spin polarisation is 79%, in favour of the majority spin."]}, "run_times": {"this_property": ["r²SCAN+rVV10 single point with band energies, 7 runs (14 atoms, 7×7×7 k-mesh, spin-polarised): from 15 s (bands at 16 k-points) to 81 s (bands at 320 k-points) on 16 vCPUs (AMD EPYC), summing to 5.1 min.", "BoltzTraP2, band interpolation and Boltzmann transport, 4 runs (14 atoms, 13 bands): from 5 s (16 irreducible k-points) to 8 s (72 irreducible k-points) on 4 vCPUs (AMD EPYC), summing to 25 s.", "Together these used 84 vCPU-minutes."]}}